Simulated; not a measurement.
{"formula": "Mg2Pd4Al3", "space_group": "C2/m", "property": "optical response and colour of a metal", "method": {"name": "r²SCAN", "program": "dft", "known_error": "In our tests on 21 metals, its reflectance near 633 nm missed the measured one by 4 percentage points in the median, but by 19 to 28 in copper, TiN and AuAl₂, and in an earlier test by 38 in VN."}, "notes": ["The spectrum is that of independent particles, without local fields or spin–orbit coupling. The free electrons' damping isn't calculated, but taken as 0.1 eV. The transitions between bands are smeared by 0.1 eV, and their lifetimes, which would smooth peaks and dips, are left out.", "A reflectance is a flat surface's at normal incidence, and the colour is that of its mirror reflection in daylight. They and ε are means over polarisations. The film is free-standing and has that mean ε, and the sunlight is AM1.5G. The sphere is far smaller than the wavelength, and a value for a range is a mean over photon energy.", "The lowest plasmon is taken as the first energy at which ε₁ rises through zero with an ε₂ under 2, or under 5 if that zero is sharp. The strongest peak of energy loss can lie far higher. Over 8 eV ε₁ often grazes zero, so the plasmon can be many eV wide, and another zero could have counted. Its energy hasn't been tested against measurement."], "structure": {"cell": {"a": 7.588, "b": 4.471, "c": 8.338, "beta": 99.19}, "sites": [["Mg", "4i", 0.3662, 0, 0.2226], ["Pd", "4i", 0.0509, 0, 0.3298], ["Pd", "4i", 0.3172, 0, 0.8972], ["Al", "2a", 0, 0, 0], ["Al", "4i", 0.2694, 0, 0.5927]], "relaxed_in": "r²SCAN", "starting_structure": "a calculated one from the Alexandria database"}, "values": {"unscreened_plasma_energy_of_free_electrons_eV": 6.21, "least_unscreened_plasma_energy_over_polarisations_eV": 5.7, "polarisation_of_plasmon_and_onset": "in the direction in which the crystal conducts best", "lowest_plasmon_eV": 15.17, "interband_onset_eV": null, "reflectance_percent": {"450 nm": 45, "550 nm": 54, "633 nm": 72, "650 nm": 74}, "permittivity_at_633_nm": {"ε1": -10, "ε2": 7.8}, "interband_ε2": {"0.5 eV": 71, "0.75 eV": 40, "1 eV": 25, "1.25 eV": 20, "1.5 eV": 13, "2 eV": 7.0, "3 eV": 7.3, "5 eV": 6.4}, "plasmonic_quality_−ε1/ε2_at_633_nm": 1.3, "colour_CIELAB": {"L*": 80, "a*": 8, "b*": 12, "C*": 14}, "sunlight_absorbed_by_an_opaque_piece_percent": 30, "daylight_through_a_10_nm_film_percent": 46, "width_of_hyperbolic_range_eV": 0.0, "absorption_of_a_small_sphere_in_water_um2_per_um3": {"400 to 700 nm": 30, "700 to 1350 nm": 3.5}, "mean_interband_ε2_from_800_to_2500_nm": 30}, "ground_state": {"method": "r²SCAN", "program": "dft", "energy_above_hull_meV_per_atom": 59, "magnetic_order": "none"}, "notes_on_the_results": {"notes": ["The free electrons' plasma energy is 6.21 eV (6.9 along b, 6.0 at 34° from c and 5.7 at 44° from a). The plasmon is given for light polarised in the direction in which the crystal conducts best. That polarisation's ε₁ first rises through zero at 2.84 eV, but with an ε₂ of 7.5 that is too damped to count as a plasmon. The lowest zero that is sharp, or has little loss, is the plasmon at 15.17 eV.", "For light polarised in the direction in which the crystal conducts best, the ε₂ of the transitions between bands is already over 1 at 0.3 eV, the lowest energy that is looked at, so no onset is given. A clear window, in which it stays under 1 just above the plasmon, is looked for only where the plasmon lies under 5 eV.", "At 633 nm, depending on the polarisation, the reflectance runs from 68 to 76%, a contrast of 8 points.", "The absorption of a small sphere of it in water has no strong, clear peak between 0.5 and 5 eV, but rises to 74 μm² per μm³ by 5 eV. The sphere's plasmon needs ε₁ near −3.5 and a small ε₂.", "From 2.85 eV to 4.12 eV, ε₁ is negative for one polarisation and positive for another, and that is the widest of several such stretches. But to count as hyperbolic it has to be larger in size than ε₂ in both, and no such range is 0.05 eV wide. Within that stretch it comes nearest at 3.09 eV, where ε is −2.3 + 6.3i at 39° from a and 0.77 + 8.2i along b."]}, "run_times": {"this_property": ["r²SCAN single point with independent-particle optics (9 atoms, 480 k-points, 240-point k-mesh for the optics, 116 bands, k·p interpolation between the k-points): 1.8 min on 4 vCPUs (AMD EPYC)."]}}